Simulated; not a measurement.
{"formula": "Ba3YZr2O9", "space_group": "P-3m1", "property": "Bader charges", "method": {"name": "r²SCAN, with Bader's analysis of the density", "program": "our DFT code", "known_error": "In our tests on over 100 crystals, our DFT code's and VASP's mean charges of an element differed by 0.01 e in the median, and by about 0.3 e at most, in perchlorates, where our DFT code's match a calculation with all the electrons."}, "notes": ["A Bader charge is not an oxidation state: in a salt it's usually smaller, and in an alloy it also counts how the atoms share the space.", "Our own script averages the atoms' charges, and gives any maximum of the density on a bond between two like atoms of a non-metal or metalloid to those atoms.", "Electrons between the atoms, as in an electride, count as an atom's unless the density has a maximum there.", "The remaining notes are on the crystal's structure and ground state.", "r²SCAN can give a metal moments that are too large, or that the real one lacks, and can choose the wrong order."], "caution": "The crystal's structure or ground state is in some doubt; see the notes after the results.", "structure": {"cell": {"a": 6.046, "c": 7.419}, "sites": [["Ba", "1a", 0, 0, 0], ["Ba", "2d", "1/3", "2/3", 0.3339], ["Y", "1b", 0, 0, 0.5], ["Zr", "2d", "1/3", "2/3", 0.8361], ["O", "3e", 0.5, 0, 0], ["O", "6i", 0.1722, 0.8278, 0.6758]], "relaxed_in": "r²SCAN", "starting_structure": "a calculated one from the Alexandria database"}, "values": {"mean_charges_e": {"Ba": 1.59, "Y": 2.2, "Zr": 2.64, "O": -1.36}, "mean_basin_volumes_Å3": {"Ba": 23.7, "Y": 11.7, "Zr": 9.8, "O": 14.7}}, "ground_state": {"method": "r²SCAN", "program": "our DFT code", "energy_above_hull_meV_per_atom": 60, "magnetic_order": "ferromagnetic", "kind_of_order_is_decided_in_this_method": false}, "notes_on_the_results": {"notes": ["The remaining notes are on the crystal's structure and ground state.", "The magnetic order is undecided, since the lowest states are too close to rank with confidence.", "The ground state's Fermi level lies about 0.2 eV below a gap of about 4.2 eV, with 1 hole between them for every 15 atoms. The crystal's carriers and moments are those of holes in its anions' p bands. A functional without exact exchange spreads such holes too far, and so can a hybrid on the same symmetric structure. A real crystal would probably trap them, on single anions or in bonds between two, and not be a magnetic metal."]}, "run_times": {"this_property": ["Our DFT code, r²SCAN single point with Bader charges (15 atoms, 448 k-points, spin-polarised): 36 s on 16 vCPUs (AMD EPYC)."]}}